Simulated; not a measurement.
{"formula": "CuInSn", "space_group": "P2_1/m", "property": "band gap", "method": {"name": "HSE06, without phonons or spin–orbit coupling", "program": "dft", "known_error": "In our tests HSE06 closed several narrow gaps, of up to 0.3 eV, and an optical one of 0.75 eV. A zero can also be false where the real crystal has a lower symmetry."}, "notes": ["The remaining notes are on the crystal's structure and ground state.", "r²SCAN puts grey tin, the reference for Sn, about 0.1 eV per atom too far below white tin, the metal (against the real difference in Mehl et al., arXiv:2010.07168). So a metal's formation energy can be about 0.1 eV too high for each Sn atom, as our fit to measured intermetallics also finds, with a wide scatter. That changes its energy above the hull only where elemental Sn is a competing phase."], "caution": "The crystal's structure or ground state is in some doubt; see the notes after the results.", "values": {"band_gap_eV": 0.0, "band_gap_with_spin_orbit_eV": null}, "structure": {"cell": {"a": 4.905, "b": 4.169, "c": 6.38, "beta": 96.63}, "sites": [["Cu", "2e", 0.1532, 0.25, 0.0303], ["In", "2e", 0.7957, 0.25, 0.6752], ["Sn", "2e", 0.6744, 0.25, 0.2122]], "relaxed_in": "r²SCAN", "starting_structure": "a calculated one from the Alexandria database"}, "ground_state": {"method": "r²SCAN", "program": "dft", "energy_above_hull_meV_per_atom": 73, "band_gap_eV": 0.0, "band_gap_with_spin_orbit_eV": 0.0, "magnetic_order": "none"}, "notes_on_the_results": {"notes": ["HSE06 with spin–orbit coupling wasn't run, since so plain a metal would have no gap with it either.", "The remaining notes are on the crystal's structure and ground state.", "Another structure of this formula, one from Alexandria in space group F-43m, lies 47 meV per atom below the crystal."]}, "run_times": {"this_property": ["HSE06 single point with band energies (6 atoms, 144 k-points, bands at 7 k-points): 23 s on 16 vCPUs (Intel Xeon)."]}}